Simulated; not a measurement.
{"series": "The residual resistivity of Ir (fcc) with W on sites of Ir", "what_changes": "their number", "about": "These values are gathered from the members' own records, and the series may have further members that aren't given here. A pair of members is compared in the methods that have both. The methods disagree on it if two put it in opposite orders, each by more than any stated margin, and it's otherwise too close to tell if one is within that margin. Signs are counted likewise. A percentage is null where the mean size is within the margin. Agreement between methods doesn't show that they're right.", "quantities": [{"quantity": "the residual resistivity, in µΩ·cm", "methods_and_checks": ["The Kubo–Greenwood formula on plane-wave DFT in VASP, with our own extrapolation from an added scattering rate η to none, in three random supercells of about 200 sites, with their atoms at rest after relaxations by a learned potential and then PBEsol. The cells' scatter leaves a value unsure by several per cent or more, in all the methods alike, so close members' order is unsure. We didn't calculate whether a crystal would hold so much disorder. We compared about 680 of our results with about 3 defects for each 100 sites, in PBEsol, with the dilute limit by another method and program, which they needn't match exactly. In hosts with ample carriers, about 530 defects with no spin gave a median of 0.99 times that limit, with four fifths between 0.78 and 1.22 times, and all between 0.3 and 2.5. Another 70 weak scatterers, whose limit is under 5 µΩ·cm, gave 0.8 to 2.3 times, and 34 that were run with spin 0.2 to 1.9. In semimetals and other hosts with few carriers, 46 gave 0.1 to 3.3 times. That leaves out the cases that we call unresolved and ten whose guests lay in another place, and no larger amount was compared. The functionals share these errors, so their spread is no bound on them. This method narrowly passed its lab check on crystals. r²SCAN (or PBEsol, for three with moments) was off by a factor of 1.32 on average, where our limit for passing is 1.35, against the measured residual resistivities of 21 crystals with 2 to 26% of vacancies or solutes. It gave 0.6 to 1.3 times the measured value, but 3.5 times for one nitride whose perfect crystal is unstable. It put in the right order all ten pairs that differ only in amount, and whose measured values differ by over 20%. None had interstitials or exchanged atoms, and none was of NiAl, TiN, Ru, Mo, Rh or Ir."], "members": [{"member": "2.9 for each 100 of all its sites", "note": "Spin–orbit coupling, which these values lack, raised the resistivity of a lone defect of their sort by 26% in our other runs.", "r²SCAN": 6.3, "PBEsol": 5.9, "LDA": 5.9}, {"member": "5.8 for each 100 of all its sites", "note": "Spin–orbit coupling, which these values lack, raised the resistivity of a lone defect of their sort by 26% in our other runs.", "r²SCAN": 13.6, "PBEsol": 12.3, "LDA": 12.6}, {"member": "12.0 for each 100 of all its sites", "note": "Spin–orbit coupling, which these values lack, raised the resistivity of a lone defect of their sort by 26% in our other runs.", "r²SCAN": 29.4, "PBEsol": 28.1, "LDA": 27.3}], "agreement": {"margin": 2.0, "all methods": {"on_each_member's_sign": {"agree": 3, "disagree": 0}, "on_each_pair's_order": {"agree": 3, "disagree": 0}}, "PBEsol against r²SCAN": {"on_each_member's_sign": {"agree": 3, "disagree": 0}, "on_each_pair's_order": {"agree": 3, "disagree": 0}, "mean_difference": -1.0, "mean_absolute_difference_as_percent_of_the_mean_size": 6.1, "mean_absolute_difference_in_changes_between_members_as_percent_of_their_mean_size": 3.9}, "LDA against r²SCAN": {"on_each_member's_sign": {"agree": 3, "disagree": 0}, "on_each_pair's_order": {"agree": 3, "disagree": 0}, "mean_difference": -1.17, "mean_absolute_difference_as_percent_of_the_mean_size": 7.1, "mean_absolute_difference_in_changes_between_members_as_percent_of_their_mean_size": 7.4}}}]}